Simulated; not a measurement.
{"formula": "BaZnIn2Sn", "space_group": "Imm2", "property": "plasma frequency and Fermi velocity", "method": {"name": "r²SCAN", "program": "The DFT code and BoltzTraP2 26.3.1", "known_error": "In our tests on 28 metals, its plasma frequencies missed the measured ones by 13% in the median and were mostly too high, most of all in the magnets Fe and FeSn, at 1.7 and 2.6 times the measured."}, "notes": ["BoltzTraP2 interpolated the bands from 4696 irreducible k-points. The sums over the Fermi surface are at 300 K, without spin–orbit coupling. The plasma frequency is Drude's, unscreened. All electrons are taken to have one mean free path λ, which isn't calculated. Correlations that make electrons heavier are left out."], "caution": "The crystal's structure or ground state is in some doubt; see the notes after the results.", "structure": {"cell": {"a": 4.845, "b": 4.898, "c": 11.699}, "sites": [["Ba", "2a", 0, 0, 0], ["Zn", "2a", 0, 0, 0.3795], ["In", "2a", 0, 0, 0.6072], ["In", "2b", 0, 0.5, 0.2594], ["Sn", "2b", 0, 0.5, 0.757]], "relaxed_in": "r²SCAN", "starting_structure": "a calculated one from the Alexandria database"}, "values": {"plasma_frequency_eV": 3.76, "rms_fermi_velocity_1e5_m_per_s": 7.58, "resistivity_times_mean_free_path_1e-16_ohm_m2": 28.6, "lowest_plasma_frequency_eV": 2.34, "highest_plasma_frequency_eV": 4.54, "resistivity_times_mean_free_path_along_best_axis_1e-16_ohm_m2": 20.5, "resistivity_times_mean_free_path_along_worst_axis_1e-16_ohm_m2": 57.2}, "ground_state": {"method": "r²SCAN", "program": "dft", "energy_above_hull_meV_per_atom": 21, "magnetic_order": "none"}, "notes_on_the_results": {"notes": ["The plasma frequency is 4.54 eV along b, 4.04 along a and 2.34 along c, with a root mean square of 3.76. On their own k-mesh, these sums have 0.26 states per eV and atom at the Fermi level.", "The resistivity times λ is 20.5 × 10⁻¹⁶ Ω m² along b, 25.8 along a and 57.2 along c, with a harmonic mean of 28.6.", "The remaining notes are on the crystal's structure and ground state.", "Another structure of this formula, one built by analogy with a form of BaAgIn₂Sn, in space group I4mm, lies 14 meV per atom below the crystal."]}, "run_times": {"this_property": ["r²SCAN single point with band energies, 2 runs (5 atoms, 320 k-points): 24 s (bands at 98 k-points) and 36 s (bands at 258 k-points) on 4 vCPUs (Intel Xeon).", "r²SCAN single point with band energies, 8 runs (5 atoms, 320 k-points): from 11 s (bands at 320 k-points) to 41 s (bands at 2,348 k-points) on 16 vCPUs, summing to 3.2 min.", "BoltzTraP2, band interpolation and Boltzmann transport, 4 runs (5 atoms, 4 bands): from 9 s (98 irreducible k-points) to 30 s (1,734 irreducible k-points) on 4 vCPUs, summing to 61 s.", "BoltzTraP2, band interpolation and Boltzmann transport (5 atoms, 4 bands, 4,696 irreducible k-points): 73 s on 32 vCPUs (AMD EPYC).", "Together these used 98 vCPU-minutes."]}}